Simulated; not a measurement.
{"property": "adsorption energy", "adsorbate": "Hthd", "adsorbate_name": "2,2,6,6-tetramethyl-3,5-heptanedione (enol)", "adsorbate_formula": "C11H20O2", "surface": "bare W(110)", "series": ["Adsorption of the β-diketones on bare W(110), changing the end groups", "Adsorption of Hthd on the close-packed faces of bare metals, changing the metal", "Adsorption of Hthd on the metals, nitrides and oxides that meet in selective deposition, changing the surface"], "definition": "The energy of the slab with one adsorbate, less those of the relaxed clean slab and the free adsorbate, so that a negative one means binding. It has no zero-point, thermal or spin–orbit term.", "method": "Plane-wave PAW DFT, with a dipole correction and Gaussian smearing of 0.2 eV, extrapolated to none. r²SCAN+rVV10 relaxed the slabs at a cutoff of 570 eV with a shifted 2×2 mesh, and their energies are single points with a shifted 3×3 mesh. rev-vdW-DF2 and vdW-DF2 each relaxed the lowest structure and its references again, with no search of its own (so a looser form may be lower in it) and with the slab scaled to its own lattice, at 510 eV (570 for vdW-DF2). The free adsorbate is in a box, at Γ with 0.01 eV of smearing, relaxed from a conformer that the learned potential OrbMol chose. The DFT code's cutoffs are the middle of a smooth edge, and its single points have its search for lower electronic states. The slab's runs have no spin.", "slab": "The slab was cut from the bulk crystal, with 4 atomic layers. The lowest 2 are held at the bulk's places. Its pattern was then repeated in a wider cell. Its cell has 84 W, and one adsorbate on one side, which is 0.67 per nm².", "search": "The learned potential PET-MAD with D3 and another learned potential proposed poses from 240 starts and 48 further moves. DFT took a few steps in 10 trials, and went on to relax 3. The search was for the whole molecule, and didn't look for its reactions, whose products may lie much lower. Starts were put in contact, so a barrier may lie between the gas and a structure here.", "known_errors": "Against 16 measured energies of NH₃ and small organic molecules on Cu, Ag, Au and Pt, r²SCAN+rVV10 failed our check. It missed them by 0.22 eV on average (31% of their mean), always binding too strongly, and changes between like cases by 0.22 eV (42%). The other methods' errors in the energies were 11% in rev-vdW-DF2, 34% in vdW-DF2 and 55% in RPBE (4 cases). Against the RPA on its own structures, on Cu, Ru, Mo and TiN, r²SCAN+rVV10 bound molecules more strongly by 0.42 eV on average (44%, in 38 cases), and atoms and radicals by 0.45 eV (12%, in 17). rev-vdW-DF2 did so by 21% and 13%. In 70 random cases, two searches that were at least as thorough as this one differed by over 0.05 eV in five (by up to 1.2 eV, or about 50%), and in a sixth only one of them found a minimum with the molecule whole. So a lower structure is missed in a few per cent or more. In 25 cases, 1.3 to 2 times the area moved the energy by 0.02 eV on average (1%), and 0.19 at most. On ten metallic faces two more held layers moved CO's and O's energies by 0.06 eV on average (2%), and by 0.13 at most.", "adsorption_energy_eV": {"r²SCAN+rVV10": -3.15, "rev-vdW-DF2": -2.73, "vdW-DF2": -1.22}, "agreement": "The 3 functionals agree on the sign. They span 1.93 eV, or 61% of r²SCAN+rVV10's value.", "log10_of_the_desorption_rate_per_s": {"about": "Only an estimate, which takes the binding energy for the barrier. Its prefactor of 1e16 per second is assumed, and could be off by two or three powers of ten. Each 0.1 eV of error in the energy is about another, and r²SCAN+rVV10 mostly binds too strongly, so the true rate is probably higher, and may lie outside the range. A reaction may come first.", "150 °C": {"r²SCAN+rVV10": -22, "range_over_the_functionals": [-22, 1]}, "300 °C": {"r²SCAN+rVV10": -12, "range_over_the_functionals": [-12, 5]}}, "in_r²SCAN+rVV10": {"geometry": {"about": "A bond here is a distance within 0.4 Å of the sum of two covalent radii, or 0.3 Å with H.", "binding": "2 of its O are each bonded to 1 W of the surface; 2 of its C are each bonded to 1 W of the surface; 1 of its C is bonded to 2 W of the surface; 2 of its H are each bonded to 1 W of the surface.", "bonds_to_the_surface": {"adsorbate O (which had bonds to 1 C) to surface W": {"ang": [2.0], "bond_index_ICOBI": [0.56]}, "adsorbate C (which had bonds to 2 C and 1 O) to surface W": {"ang": [2.2, 2.36], "bond_index_ICOBI": [0.54, 0.42]}, "adsorbate O (which had bonds to 1 C and 1 H) to surface W": {"ang": [2.18], "bond_index_ICOBI": [0.36]}, "adsorbate C (which had bonds to 2 C and 1 H) to surface W": {"ang": [2.45, 2.52], "bond_index_ICOBI": [0.24, 0.26]}, "adsorbate H (which had bonds to 1 C) to surface W": {"ang": [2.15, 2.2], "bond_index_ICOBI": [0.06, 0.06]}}, "height_of_its_lowest_O_over_the_outermost_W_ang": 2.07, "its_most_changed_bonds_free_and_adsorbed_ang": {"C–O": [[1.252, 1.412], [1.316, 1.475]], "C–C": [[1.374, 1.497], [1.431, 1.467], [1.511, 1.547], [1.528, 1.551]], "C–H": [[1.09, 1.119], [1.092, 1.12], [1.092, 1.098], [1.077, 1.083]]}, "largest_move_in_the_slab_but_for_H_ang": {"W": 0.17}, "shortest_distance_to_its_periodic_images_ang": 4.35}, "parts_of_the_energy_eV": {"straining_the_slab": 0.42, "straining_the_adsorbate": 3.66, "between_its_periodic_images_without_the_slab": -0.01, "joining_the_two_in_those_shapes": -7.22}, "rVV10's_term_within_the_whole_eV": -1.22, "bader_charges_e": {"net_on_the_adsorbate's_atoms": -1.42, "at_its_closest_bonds_before_and_after": {"adsorbate O (which had bonds to 1 C)": [-1.19, -1.15], "adsorbate O (which had bonds to 1 C and 1 H)": [-1.2, -1.16], "adsorbate C (which had bonds to 2 C and 1 O)": [0.64, 0.14], "adsorbate C (which had bonds to 2 C and 1 H)": [-0.06, -0.29]}}, "dipole_of_the_free_adsorbate_debye": 2.77, "work_function_clean_and_covered_eV": [4.99, 3.9], "d_band_centre_of_the_clean_site_from_the_fermi_level_eV": {"W": 0.01}, "other_relaxed_structures": [{"binding": "2 of its O are each bonded to 1 W of the surface; 2 of its C are each bonded to 1 W of the surface; 1 of its C is bonded to 2 W of the surface; 1 of its H is bonded to 1 W of the surface.", "closest_bonds": ["adsorbate O (which had bonds to 1 C) to surface W, 1.99 Å", "adsorbate C (which had bonds to 2 C and 1 O) to surface W, 2.19 Å"], "energy_from_the_same_zero_eV": -3.09}, {"binding": "1 of its O is bonded to 2 W of the surface; 2 of its C are each bonded to 1 W of the surface; 1 of its O is bonded to 1 W of the surface; 1 of its C is bonded to 2 W of the surface; 1 of its H is bonded to 1 W of the surface.", "closest_bonds": ["adsorbate O (which had bonds to 1 C) to surface W, 2.08 Å", "adsorbate C (which had bonds to 2 C and 1 O) to surface W, 2.19 Å"], "energy_from_the_same_zero_eV": -3.08}], "structure": {"about": "In Å, from the slab's nearest atom, with z along the outward normal.", "cell_ang": [[12.938, 0.0, 0.0], [-5.986, 11.47, 0.0], [0.0, 0.0, 31.0]], "adsorbate": ["C -2.68 -2.44 3.28", "C -1.40 -1.62 3.17", "C -0.22 -2.55 2.90", "C -1.16 -0.93 4.53", "C -1.43 -0.51 2.08", "O -0.14 0.04 1.99", "C -2.48 0.51 2.09", "C -2.24 1.99 2.08", "O -0.82 2.38 2.08", "C -2.93 2.82 3.20", "C -2.18 2.63 4.53", "C -4.39 2.45 3.40", "C -2.84 4.29 2.82", "H -3.58 -1.82 3.36", "H -2.63 -3.08 4.16", "H -2.83 -3.09 2.41", "H 0.72 -2.01 2.81", "H -0.42 -3.16 1.99", "H -0.13 -3.30 3.68", "H -2.06 -0.41 4.85", "H -0.33 -0.22 4.47", "H -0.92 -1.68 5.28", "H -3.39 0.23 2.61", "H -0.33 1.52 2.28", "H -1.14 2.93 4.44", "H -2.65 3.25 5.30", "H -2.22 1.60 4.86", "H -4.85 3.15 4.10", "H -4.96 2.48 2.47", "H -4.51 1.45 3.83", "H -3.20 4.94 3.63", "H -3.57 4.52 2.00", "H -1.83 4.60 2.56"], "nearest_atoms_of_the_slab": ["W 0.00 0.00 0.00", "W -3.00 4.46 -0.07", "W -0.28 2.82 0.01", "W -2.83 1.72 -0.02", "W 0.13 -2.72 -0.10", "W -2.55 -0.98 0.06", "W -2.41 -3.78 -0.11", "W -5.51 3.33 -0.13", "W -0.47 5.52 -0.11", "W 0.28 -5.42 -0.12", "W -5.31 0.59 -0.12", "W -3.15 7.16 -0.11", "W -5.08 -2.12 -0.10", "W 2.47 1.13 -0.11", "W 2.67 -1.60 -0.13", "W -4.91 -4.87 -0.09"]}}, "as_the_other_functionals_relaxed_it": {"rev-vdW-DF2": {"lattice_longer_by_percent": 0.3, "binding": "2 of its O are each bonded to 1 W of the surface; 2 of its C are each bonded to 1 W of the surface; 1 of its C is bonded to 2 W of the surface; 1 of its H is bonded to 1 W of the surface.", "bond_from_its_O_to_W_ang": 2.01}, "vdW-DF2": {"lattice_longer_by_percent": 2.7, "binding": "2 of its O are each bonded to 1 W of the surface; 1 of its C is bonded to 1 W of the surface.", "bond_from_its_O_to_W_ang": 2.11}}, "orbital_levels_from_the_vacuum_eV": {"about": "An empty level within 1.2 eV of the vacuum is left out.", "r²SCAN+rVV10": {"free_adsorbate": {"highest_filled": -6.02, "lowest_empty": -1.98}}}, "runs_below": "They are those on the slab with its adsorbate, and any that ran out of memory. The references' had like inputs, and are left out with their warnings. The first steps were stopped after six on purpose, which the DFT code can call a failure.", "run_times": ["relaxations with a learned potential, and not DFT (117 atoms): 51 s on one shared H100.", "search for poses with the learned potential PET-MAD-S 1.6.0 and D3 (117 atoms): 1,624 s on 16 vCPUs (AMD EPYC).", "r²SCAN+rVV10 first steps from several poses in the DFT code, 3 runs (117 atoms): 1,214 to 2,591 s each on 8 vCPUs (AMD EPYC).", "r²SCAN+rVV10 relaxation, 3 runs (117 atoms): 991 to 1,987 s each on 8 vCPUs (AMD EPYC).", "r²SCAN+rVV10 single point, 3 runs (117 atoms): 444 to 930 s each on 16 vCPUs (AMD EPYC).", "rev-vdW-DF2 relaxation (117 atoms): 835 s on 8 vCPUs (AMD EPYC).", "rev-vdW-DF2 single point (117 atoms): 119 s on 16 vCPUs (Intel Xeon).", "run in the DFT code that needed more memory: 171 s on 8 vCPUs (AMD EPYC).", "vdW-DF2 relaxation (117 atoms): 1,156 s on 16 vCPUs (AMD EPYC).", "vdW-DF2 single point (117 atoms): 146 s on 16 vCPUs (AMD EPYC)."]}